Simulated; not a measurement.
{"formula": "Zr2Ni4ZnAl", "space_group": "P-3m1", "property": "optical response and colour of a metal", "method": {"name": "r²SCAN", "program": "dft", "known_error": "In our tests on 21 metals, its reflectance near 633 nm missed the measured one by 4 percentage points in the median, but by 19 to 28 in copper, TiN and AuAl₂, and in an earlier test by 38 in VN."}, "notes": ["The spectrum is that of independent particles, without local fields or spin–orbit coupling. The free electrons' damping isn't calculated, but taken as 0.1 eV. The transitions between bands are smeared by 0.1 eV, and their lifetimes, which would smooth peaks and dips, are left out.", "A reflectance is a flat surface's at normal incidence, and the colour is that of its mirror reflection in daylight. They and ε are means over polarisations. The film is free-standing and has that mean ε, and the sunlight is AM1.5G. The sphere is far smaller than the wavelength, and a value for a range is a mean over photon energy. The dip is the lowest clear local minimum from 390 to 750 nm, and its place is only rough.", "The lowest plasmon is taken as the first energy at which ε₁ rises through zero with an ε₂ under 2, or under 5 if that zero is sharp. The strongest peak of energy loss can lie far higher. Over 8 eV ε₁ often grazes zero, so the plasmon can be many eV wide, and another zero could have counted. Its energy hasn't been tested against measurement."], "values": {"unscreened_plasma_energy_of_free_electrons_eV": 4.46, "least_unscreened_plasma_energy_over_polarisations_eV": 4.18, "polarisation_of_plasmon_and_onset": "none, as they are those of the mean ε", "lowest_plasmon_eV": 14.72, "interband_onset_eV": null, "reflectance_percent": {"450 nm": 47, "550 nm": 45, "633 nm": 46, "650 nm": 48}, "permittivity_at_633_nm": {"ε1": 1.4, "ε2": 14}, "dip_in_reflectance": {"wavelength_nm": 610, "reflectance_percent": 45}, "interband_ε2": {"0.5 eV": 63, "0.75 eV": 39, "1 eV": 23, "1.25 eV": 20, "1.5 eV": 20, "2 eV": 14, "3 eV": 14, "5 eV": 9.3}, "colour_CIELAB": {"L*": 73, "a*": 0, "b*": -2, "C*": 2}, "sunlight_absorbed_by_an_opaque_piece_percent": 44, "daylight_through_a_10_nm_film_percent": 29, "width_of_hyperbolic_range_eV": 0.0, "absorption_of_a_small_sphere_in_water_um2_per_um3": {"400 to 700 nm": 15, "700 to 1350 nm": 6.7}, "mean_interband_ε2_from_800_to_2500_nm": 30}, "structure": {"cell": {"a": 4.067, "c": 8.023}, "sites": [["Zr", "2d", "1/3", "2/3", 0.2484], ["Ni", "2d", "1/3", "2/3", 0.5839], ["Ni", "2d", "1/3", "2/3", 0.9151], ["Zn", "1a", 0, 0, 0], ["Al", "1b", 0, 0, 0.5]], "relaxed_in": "r²SCAN", "starting_structure": "a calculated one from the Open Quantum Materials Database"}, "ground_state": {"method": "r²SCAN", "program": "dft", "energy_above_hull_meV_per_atom": 4, "magnetic_order": "none"}, "notes_on_the_results": {"notes": ["The free electrons' plasma energy is 4.46 eV (4.6 across c and 4.2 along c). The mean ε₁ first rises through zero at 1.88 eV, but with an ε₂ of 15 that is too damped to count as a plasmon. The lowest zero that is sharp, or has little loss, is the plasmon at 14.72 eV.", "The mean ε₂ of the transitions between bands is already over 1 at 0.3 eV, the lowest energy that is looked at, so no onset is given. A clear window, in which it stays under 1 just above the plasmon, is looked for only where the plasmon lies under 5 eV.", "The absorption of a small sphere of it in water has no strong, clear peak between 0.5 and 5 eV, but rises to 54 μm² per μm³ by 5 eV. The sphere's plasmon needs ε₁ near −3.5 and a small ε₂.", "From 1.05 eV to 1.61 eV, ε₁ is negative for one polarisation and positive for another, and that is the widest of several such stretches. But to count as hyperbolic it has to be larger in size than ε₂ in both, and no such range is 0.05 eV wide. Within that stretch it comes nearest at 1.24 eV, where ε is −10 + 21i across c and 7.9 + 22i along c."]}, "run_times": {"this_property": ["r²SCAN single point with independent-particle optics (8 atoms, 576 k-points, 123 bands, k·p interpolation between the k-points): 88 s on 4 vCPUs (AMD EPYC)."]}}